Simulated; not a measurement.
{"formula": "HoIr2", "space_group": "Fd-3m", "property": "relaxed structure and ground state", "method": {"name": "revPBE+D3", "program": "our DFT code", "in_general": "The crystal is relaxed with density functional theory in our DFT code, a plane-wave PAW code, using revPBE+D3, with spin. That is revPBE, a GGA functional, with the D3(BJ) correction for dispersion forces. DFT starts from a learned potential's guess (PET-MAD or PET-OMat) where that lies near the starting structure, and from the starting structure too where the guess goes far. A few collinear magnetic orders are tried wherever a moment survives, and the relaxation keeps the starting symmetry unless such an order lowers it. All this is at 0 K, for perfectly ordered crystals, without zero-point energy, spin–orbit coupling or a Hubbard U.", "caveats": ["Holding 4f in the core can leave false steps in formation energy against La and Lu, which keep it in the valence. We haven't measured them in revPBE+D3. A frozen 4f shell overstates the lanthanides' contraction. In our r²SCAN tests against measured cells, insulators' volumes were typically 2% too large with Pr or Nd and 1 to 2% too small with Dy to Tm, against 0.5% too large with Y, La or Lu.", "Our PAW files hold the 4f electrons of Ho in the core, as those of a trivalent ion, so its 4f moments and levels are left out unless a method treats that shell by name."]}, "notes": ["Ho is calculated as trivalent, with its 4f electrons held in the core, so their moment and levels are left out. Its PAW file is pslibrary's, regenerated by Quantum ESPRESSO 7.5's atomic code with an added f projector that was set by agreement with VASP.", "Holding 4f in the core can leave false steps in formation energy against La and Lu, which keep it in the valence. We haven't measured them in revPBE+D3. A frozen 4f shell overstates the lanthanides' contraction. In our r²SCAN tests against measured cells, insulators' volumes were typically 2% too large with Pr or Nd and 1 to 2% too small with Dy to Tm, against 0.5% too large with Y, La or Lu."], "structure": {"origin_choice": 2, "cell": {"a": 7.465}, "sites": [["Ho", "8a", 0.125, 0.125, 0.125], ["Ir", "16d", 0.5, 0.5, 0.5]], "relaxed_in": "revPBE+D3", "starting_structure": "a measured one from the Crystallography Open Database", "before_relaxation": {"space_group": "Fd-3m", "origin_choice": 2, "cell": {"a": 7.503}, "sites": [["Ho", "8a", 0.125, 0.125, 0.125], ["Ir", "16d", 0.5, 0.5, 0.5]]}}, "values": {"volume_Å3_per_atom": 17.33, "density_g_per_cm3": 17.54, "formation_energy_eV_per_atom": -0.774, "band_gap_eV": 0.0, "magnetic_order_without_4f_moments": "none"}, "measured": ["Measured at an unlisted temperature: a = 7.503 Å (Felcher and Koehler, Physical Review 131, 1518, 1963; COD 1523599). The relaxed volume is 1.5% smaller."], "notes_on_the_results": {"notes": ["Relaxed HoIr₂: space group Fd-3m, 6 atoms in the primitive cell, 17.33 Å³ per atom, 17.54 g/cm³", "Neighbours: Ho has 12 Ir at 3.09 Å and 4 Ho at 3.23 Å. Ir has 6 Ir at 2.64 Å and 6 Ho at 3.09 Å [icosahedron].", "Formation energy: −0.774 eV per atom, from hcp Ho (space group P6_3/mmc) and fcc Ir (space group Fm-3m).", "Magnetism: no moments. No lower state came from starting with parallel spins. Ho's 4f moment is left out, since its 4f electrons are held in the core.", "Band gap (revPBE+D3): none, so it is a metal. The density of states at the Fermi level, averaged over about 0.1 eV, is 0.53 per eV per atom."]}, "run_times": {"this_calculation": ["Our DFT code, revPBE+D3 single point, 5 runs (6 atoms): from 2 s (7×7×7 k-mesh, light settings) to 6 s (5×5×5 k-mesh, spin-polarised) on 4 vCPUs, summing to 20 s.", "Our DFT code, revPBE+D3 relaxation (6 atoms, 7×7×7 k-mesh, 5 steps): 20 s on 4 vCPUs (Intel Xeon).", "Our DFT code, revPBE+D3 single point with band energies (6 atoms, 432 k-points, bands at 83 k-points): 12 s on 4 vCPUs (Intel Xeon).", "s-dftd3, D3 dispersion energies at several volumes (6 atoms): 3 s on 4 vCPUs (AMD EPYC).", "Together these used 3.7 vCPU-minutes."]}}